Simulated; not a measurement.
{"formula": "Tl4V3F10", "space_group": "I4/mmm", "property": "Bader charges", "method": {"name": "r²SCAN+U (U = 1 eV on V), with Bader's analysis of the density", "program": "our DFT code", "known_error": "In our tests on over 100 crystals, our DFT code's and VASP's mean charges of an element differed by 0.01 e in the median, and by about 0.3 e at most, in perchlorates, where our DFT code's match a calculation with all the electrons."}, "notes": ["A Bader charge is not an oxidation state: in a salt it's usually smaller, and in an alloy it also counts how the atoms share the space.", "Our own script averages the atoms' charges, and gives any maximum of the density on a bond between two like atoms of a non-metal or metalloid to those atoms.", "The values leave out spin–orbit coupling.", "The remaining notes are on the crystal's structure and ground state.", "In our tests on five chlorides and bromides, the gap in r²SCAN with a U was up to 1.5 eV too narrow. We have tested no fluoride, whose gap may be several eV too narrow.", "With spin–orbit coupling a gap in r²SCAN+U is usually too narrow, so it needn't be nearer the real one than the gap without.", "r²SCAN+U can choose the wrong magnetic order, or give one to a crystal that really has none."], "caution": "The crystal's structure or ground state is in some doubt; see the notes after the results.", "structure": {"cell": {"a": 4.175, "c": 30.697}, "sites": [["Tl", "4e", 0, 0, 0.2954], ["Tl", "4e", 0, 0, 0.4316], ["V", "2a", 0, 0, 0], ["V", "4e", 0, 0, 0.1371], ["F", "4c", 0, 0.5, 0], ["F", "4e", 0, 0, 0.0683], ["F", "4e", 0, 0, 0.2043], ["F", "8g", 0, 0.5, 0.1374]], "relaxed_in": "r²SCAN+U (U = 1 eV on V)", "starting_structure": "a calculated one from the Alexandria database"}, "values": {"mean_charges_e": {"Tl": 0.87, "V": 1.62, "F": -0.83}, "mean_basin_volumes_Å3": {"Tl": 26.5, "V": 9.9, "F": 13.2}}, "ground_state": {"method": "r²SCAN+U", "program": "our DFT code", "energy_above_hull_meV_per_atom": 12, "magnetic_order": "antiferromagnetic"}, "notes_on_the_results": {"notes": ["The remaining notes are on the crystal's structure and ground state.", "The ground state's band edges weren't searched for again with spin–orbit coupling, so its gap with that may be too wide."]}, "run_times": {"this_property": ["Our DFT code, r²SCAN+U single point with Bader charges (34 atoms, 80 k-points, spin-polarised): 4.4 min on 16 vCPUs (Intel Xeon)."]}}